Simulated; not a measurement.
{"step": "Al(CH3)3* → Al(CH3)2* + CH3*", "covered_by": "N(CH3)2*, 6 in the cell, or 4.4 a nm²", "face": "γ-TiAl(110)", "about": "Part of a network of reactions for the thermal atomic layer deposition of TiAl on itself. The slab was cut from the crystal at rev-vdW-DF2's lattice (a = 2.808, c = 4.064 Å), and is 8.4 Å thick, with its lowest 57% of atoms held and Al outermost. Its indices are those of the usual four-atom cell, whose a is √2 times that one. In rev-vdW-DF2 it had the lowest surface energy, by only 1 to 3%, of 8 endings of 5 low-index faces that aren't polar, each in its smallest cell, at chemical potentials midway between those of the film's equilibria with its two neighbouring solids. In rev-vdW-DF2's tests of this slab with Cl, CO and an adatom, a finer k-mesh than the energies' moved an energy of adsorption by up to 0.02 eV (1.3%), a wider cell (where the site was the same) by 0.02 eV (1.4%), and more held layers by 0.09 eV (6.0%), where the percentages are of those energies' mean size. The film is taken to be this form of the crystal, though it may grow in another, or be amorphous. The clean slab has no moment in rev-vdW-DF2, but r²SCAN+rVV10 has a magnetic state that is 5 meV an atom lower, which isn't used.", "method": "Plane-wave PAW DFT in our DFT code. rev-vdW-DF2 made the structures and vibrations, from starts that learned potentials proposed, and r²SCAN+rVV10, optB88-vdW and RPBE are single points on those structures. optB88-vdW is close kin to rev-vdW-DF2, so their agreement shows little. RPBE has no dispersion, so it binds large fragments too weakly, to the slab and to each other. A star marks what is adsorbed. Energies are electronic, with no zero-point energy unless they say so. PET-MAD ran with D3 dispersion. The slab is Al48Ti36, with its lowest 48 atoms held, in a cell of 1.37 nm² by 27.5 Å, with a dipole correction. Its k-mesh is 2×2 shifted for structures and 3×3 for energies, which are extrapolated from a Gaussian smearing of 0.2 eV. Each energy had a search for lower electronic states. rev-vdW-DF2's also tested for a magnet, and the other methods have spin only where it found one. In a bond or a structure the slab's atoms are marked (s) and the layer's (l), and z is from the slab's highest atom under the layer alone. Atoms count as bonded within 1.22 times the sum of their covalent radii plus 0.1 Å, and hollows of different stacking aren't told apart. Wavenumbers are with the slab held still, so by the reduced mass the stretch of a bond to one of its atoms is too low, by up to about half where that atom is much the lighter. The layer is held still too, so the stretch of a heavy atom's bond to one of its light atoms can be several times too low. The layer's copies are spectators, and whatever the equation names is added to them. Every structure has that same count, which stay whole on the slab but are arranged anew, and its energy is taken against the layer alone, as its own search arranged it, which needn't be the lowest way. What is added can squeeze the spectators into the rest of a small cell, which can cost more than on a wide face at this coverage. Only a metal atom that is added, bare or in a complex, may bond to spectators, and not if one of its ligands is their like. Any other bond to one counts as another species, and so as another step. Whether such a layer would form, or last at a process's temperature, isn't tested here. Each reactant and product is at its lowest found, in a cell of its own with the whole layer. But Al(CH3)3* was sought by landing the free molecule, so a lower form may lie behind a barrier. A path may pass through such a form, and the values still count from the given one.", "the_layer_alone_in_rev-vdW-DF2": {"copies_by_their_bonds": {"N to 2 Al": 4, "N to 1 Al": 2}}, "search": "The learned potential PET-MAD began 18 scans and 40 guesses with the bonds half made, tried tops in 112 further arrangements of the spectators, and refined the lowest. DFT tried 1 of its lowest paths, and a lower one may exist. Moves between sites, of the spectators too, are taken to be faster than the step.", "known_errors": ["Against 15 barriers of small molecules on Ru, Rh, Ir and NiAl, derived from measurements (three are those of functionals that match molecular beams, one of them RPBE), the mean absolute error was 0.41 eV (46% of the mean size) in rev-vdW-DF2, 0.50 (55%) in r²SCAN+rVV10, 0.35 (39%) in optB88-vdW and 0.16 (18%) in RPBE. On average rev-vdW-DF2 put the 7 from the gas 0.56 eV (77%) too low, the 5 splittings on the surface 0.29 eV (31%) too low and the 3 recombinations 0.28 eV (22%) too high. In rev-vdW-DF2, 29 differences between them of over 0.2 eV (0.87 on average) were 58% off, and 86% had the right sign. So rev-vdW-DF2 missed our pass mark (0.2 eV and 25%, with differences under 50% off and 85% right in sign). RPBE met it. Trends between faces are barely tested. No measured case had a halogen, a precursor or a large ligand, or was on Mo or a silicide.", "In all 26 whole reactions that were checked against tabulated enthalpies (of metal halides, carbonyls and RuO₄), all four methods put the way from the gaseous precursor to the film too far uphill, by a mean 1.6 to 1.9 eV a molecule (47% to 57% of the mean size). Their spread doesn't show this error, and how it's shared among the steps is unknown.", "That check is of clean faces. Among spectators only two values were checked, water's binding among O on Ru and CO's barrier to burning among O on Rh (with 0.44 of a layer, against the measured 0.5), and the mean absolute error was 0.18 eV (20% of the mean size) in rev-vdW-DF2, 0.33 (37%) in r²SCAN+rVV10, 0.18 (21%) in optB88-vdW and 0.27 (30%) in RPBE. These are too few for a pass.", "A lower arrangement may exist. A fragment that is no step's reactant has seldom had such a start.", "Of 161 random states and tops on covered faces, a search twice as long from another seed found one lower by over 0.1 eV for 29 (18%), by 1.12 eV at most, and only a higher one for 25. It found one for 1 of the 2 that had none.", "In 14 random cases with no spin in the narrower cells, VASP's r²SCAN+rVV10 gave the saddles' heights over their two ends within 0.008 eV of this program's on average (1.0% of their mean size), and 0.04 eV at worst."], "outcome": "The top is a saddle that was converged on DFT's forces, with a negative curvature along its mode. DFT relaxations from its two sides gave the structures before and after it. Those could stop at 0.05 eV/Å, so either may be a shelf and no true minimum.", "top_above_the_reactants_eV": {"covered": {"rev-vdW-DF2": 1.42, "r²SCAN+rVV10": 1.3, "optB88-vdW": 1.47, "RPBE": 2.57, "range": "1.27 eV, 75% of their mean size (0.17 eV without RPBE)"}, "clean": {"rev-vdW-DF2": 0.03, "r²SCAN+rVV10": 0.03, "optB88-vdW": 0.02, "RPBE": 0.02}}, "top_above_the_free_molecule_eV": {"covered": {"rev-vdW-DF2": 0.97, "r²SCAN+rVV10": 0.8, "optB88-vdW": 0.88, "RPBE": 2.76, "range": "1.96 eV, 145% of their mean size (0.17 eV without RPBE)", "signs": "agree"}, "clean": {"rev-vdW-DF2": -0.95, "r²SCAN+rVV10": -1.17, "optB88-vdW": -0.92, "RPBE": -0.12}}, "top_above_the_products_eV": {"covered": {"rev-vdW-DF2": 1.36, "r²SCAN+rVV10": 1.47, "optB88-vdW": 1.42, "RPBE": 1.35, "range": "0.12 eV, 9% of their mean size (0.11 eV without RPBE)"}, "clean": {"rev-vdW-DF2": -0.09, "r²SCAN+rVV10": -0.23, "optB88-vdW": -0.04, "RPBE": 0.06}}, "reaction_energy_eV": {"covered": {"rev-vdW-DF2": 0.05, "r²SCAN+rVV10": -0.17, "optB88-vdW": 0.05, "RPBE": 1.22, "range": "1.39 eV, 373% of their mean size (0.22 eV without RPBE)", "signs": "differ"}, "clean": {"rev-vdW-DF2": 0.12, "r²SCAN+rVV10": 0.27, "optB88-vdW": 0.07, "RPBE": -0.05}}, "rise_of_the_top_from_the_clean_face_eV": {"rev-vdW-DF2": 1.93, "r²SCAN+rVV10": 1.97, "optB88-vdW": 1.8, "RPBE": 2.88, "range": "1.08 eV, 50% of their mean size (0.17 eV without RPBE)", "signs": "agree"}, "rates": {"about": "By transition-state theory, at kT/h over the highest in free energy of the top and the two sides, with no tunnelling, diffusion or count of equivalent paths. Where two fragments meet, a constant is per site, and is to be multiplied by both coverages. The adsorbate's atoms vibrate harmonically on a rigid slab, with imaginary modes and those under 50 cm⁻¹ raised to that, which understates the entropy of what is loosely bound. They leave out the layer's own vibrations and the entropy of its arrangements.", "°C": [200, 300, 400], "forward": {"rev-vdW-DF2_zero_point_change_to_the_top_eV": 0.05, "rev-vdW-DF2_prefactor_over_the_top_at_300_°C_per_s": "5.5e+09", "log10_rate_constant_per_s": {"rev-vdW-DF2": [-5.8, -3.2, -1.3], "r²SCAN+rVV10": [-4.6, -2.2, -0.5], "optB88-vdW": [-6.4, -3.7, -1.7], "RPBE": [-18.1, -13.4, -10.0], "range": [13.5, 11.2, 9.5], "range_without_RPBE": [1.8, 1.5, 1.2]}}, "backward": {"rev-vdW-DF2_zero_point_change_to_the_top_eV": 0.0, "rev-vdW-DF2_prefactor_over_the_top_at_300_°C_per_s": "4.6e+12", "log10_rate_constant_per_s": {"rev-vdW-DF2": [-1.9, 0.7, 2.5], "r²SCAN+rVV10": [-3.0, -0.3, 1.7], "optB88-vdW": [-2.5, 0.2, 2.0], "RPBE": [-1.8, 0.8, 2.5], "range": [1.2, 1.1, 0.8], "range_without_RPBE": [1.1, 1.0, 0.8]}}, "from_the_gas": {"about": "Of an ideal gas that is trapped at every collision, and then either leaves or takes this step, on 15 sites a nm². It assumes a free way to where the path begins, which may be a ready hole in the layer, so the real chance may be orders of magnitude lower.", "collisions_per_site_and_s_at_10_Pa": [9500.0, 8600.0, 8000.0], "log10_chance_per_collision_if_the_way_in_is_free": {"rev-vdW-DF2": [-18.3, -16.3, -14.8], "r²SCAN+rVV10": [-16.5, -14.8, -13.5], "optB88-vdW": [-17.3, -15.4, -14.1], "RPBE": [-37.3, -31.9, -28.2], "range": [20.8, 17.1, 14.7], "range_without_RPBE": [1.8, 1.5, 1.3]}}}, "in_rev-vdW-DF2": {"apart": {"Al(CH3)3*": "it lies clear of the slab", "Al(CH3)2*": "Al to 2 Al and 1 Ti; Al to a spectator's N", "CH3*": "C to 1 Al"}, "along_the_path": {"before": {"eV_against_the_top_on_the_structures_mesh": -0.9, "parting_Al1–C10_Å": 2.01, "bonded": "no bond to the slab; Al to a spectator's N"}, "top": {"eV_against_the_top_on_the_structures_mesh": 0.0, "parting_Al1–C10_Å": 2.41, "bonded": "Al to 1 Al; C to 1 Al; Al to a spectator's N"}, "after": {"eV_against_the_top_on_the_structures_mesh": -0.36, "parting_Al1–C10_Å": 3.4, "bonded": "Al to 3 Al and 1 Ti; C to 1 Al (×2); Al to a spectator's N"}}, "at_the_top": {"bonds_to_the_slab_Å": {"Al1–Al(s)": [3.11], "C10–Al(s)": [2.13]}, "own_bonds_Å": {"Al1–C2": 2.01, "Al1–C6": 1.98, "Al1–C10": 2.41}, "bader_charge_e": -0.11, "bader_charges_e": {"Al1": 2.22, "C2": -0.65, "C6": -0.76, "C10": -0.84}, "work_function_eV": {"the_layer_alone": 3.45, "with_it": 3.62}, "wavenumbers_cm-1": "44 85 109 146 161 169 191 200 217 275 283 353 391 534 553 586 632 640 680 695 732 1193 1200 1212 1378 1380 1399 1414 1420 1428 2885 2888 2911 2974 2985 2990 3010 3032 3037", "to_the_nearest_spectators_Å": ["Al1–N(l) 2.06", "H7–H(l) 2.06", "H11–H(l) 2.19"], "structure_Å": "Al1 0.00 0.00 2.34; C2 0.42 0.59 4.21; H3 0.62 -0.32 4.80; H4 1.26 1.28 4.41; H5 -0.47 1.05 4.67; C6 -1.53 -1.24 2.47; H7 -1.54 -2.24 2.02; H8 -2.46 -0.74 2.15; H9 -1.63 -1.41 3.56; C10 -1.61 1.77 2.05; H11 -1.25 2.77 2.33; H12 -2.67 1.87 1.72; H13 -1.75 1.21 2.99; Al(s) -1.36 1.47 -0.05; N(l) 1.75 -0.99 1.89; H(l) -3.46 -2.76 1.46; H(l) -0.43 4.75 2.74"}}, "notes": ["Al(CH3)3* is bound differently on the clean face (Al to 4 Al and 1 Ti; C to 1 Al (×2)), so the two faces' values are of unlike states.", "The two faces' tops are bound in unlike ways, so their difference includes a change of path.", "Where a top lies below the reactants or the products, the barrier is only the rise to the higher of those.", "In RPBE the reactant lies above the free molecule at this structure, so barriers and rates from that state mean little there."], "doubts": ["Some of these results are doubtful; see the notes after them."], "notes_on_the_results": {"doubts": ["In rev-vdW-DF2 1 of 5 starts of Al(CH3)3* didn't stay as they were. The lowest of those became Al(CH3)* + 2 CH3*, 1.69 eV above the given state, which may be short-lived.", "On PET-MAD 12 of 56 starts of Al(CH3)3* broke up, so it may split where it reaches the slab, as most of those starts put it in a ready hole in the layer. Its state is only the lowest that stayed whole.", "In rev-vdW-DF2 2 of 5 starts of Al(CH3)3* on the clean face didn't stay as they were. The lowest of those became Al(CH3)* + 2 CH3*, 0.21 eV below the given state, which may be short-lived.", "In rev-vdW-DF2 5 of 7 starts of Al(CH3)2* on the clean face didn't stay as they were. The lowest of those became Al(CH3)* + CH3*, 0.29 eV below the given state, which may be short-lived.", "On a rigid slab the saddle has no imaginary mode, so its lowest one is left out of the rates."]}, "run_times": ["a search for a fragment's layers with the learned potential PET-MAD (192 atoms): 5,707 s on 16 vCPUs (AMD EPYC).", "anneals by molecular dynamics, and relaxations with a learned potential, and not DFT (138 atoms): 104 s on one shared H100.", "relaxations with a learned potential, and not DFT (138 atoms): 2 s on one shared H100.", "rev-vdW-DF2 relaxation of a slab in our DFT code, 5 runs (138 atoms): 102 to 212 s each on 16 vCPUs (AMD EPYC).", "rev-vdW-DF2 single point on a slab in our DFT code, with a search for lower electronic states, 3 runs (138 to 151 atoms): 43 to 531 s each on 16 vCPUs (AMD EPYC, Intel Xeon).", "a search for a fragment's poses with the learned potential PET-MAD (97 atoms): 925 s on 16 vCPUs (Intel Xeon).", "a search for a step's saddles with the learned potential PET-MAD, 2 runs (97 to 151 atoms): 1,111 to 4,513 s each on 16 vCPUs (AMD EPYC, Intel Xeon).", "a search for a fragment's poses among spectators with the learned potential PET-MAD (151 atoms): 1,789 s on 16 vCPUs (Intel Xeon).", "rev-vdW-DF2 search for a saddle and its ends in our DFT code, with the learned potential PET-MAD choosing the steps (151 atoms): 906 s on 16 vCPUs (AMD EPYC).", "r²SCAN+rVV10 single point on a slab in our DFT code, with a search for lower electronic states, 2 runs (138 to 151 atoms): 304 to 307 s each on 16 vCPUs (AMD EPYC, Intel Xeon).", "optB88-vdW single point on a slab in our DFT code, with a search for lower electronic states, 2 runs (138 to 151 atoms): 70 to 78 s each on 16 vCPUs (AMD EPYC).", "RPBE single point on a slab in our DFT code, with a search for lower electronic states, 2 runs (138 to 151 atoms): 61 to 74 s each on 16 vCPUs (AMD EPYC).", "rev-vdW-DF2 force constants of an adsorbate by finite differences in our DFT code, 3 runs (151 atoms): 380 to 554 s each on 16 vCPUs (AMD EPYC)."]}